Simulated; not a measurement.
{"formula": "PdCu4Sb", "space_group": "F-43m", "property": "Bader charges", "method": {"name": "r²SCAN, with Bader's analysis of the density", "program": "our DFT code", "known_error": "In our tests on over 100 crystals, our DFT code's and VASP's mean charges of an element differed by 0.01 e in the median, and by about 0.3 e at most, in perchlorates, where our DFT code's match a calculation with all the electrons."}, "notes": ["A Bader charge is not an oxidation state: in a salt it's usually smaller, and in an alloy it also counts how the atoms share the space.", "Our own script averages the atoms' charges, and gives any maximum of the density on a bond between two like atoms of a non-metal or metalloid to those atoms.", "Electrons between the atoms, as in an electride, count as an atom's unless the density has a maximum there.", "The values leave out spin–orbit coupling."], "structure": {"cell": {"a": 6.918}, "sites": [["Pd", "4a", 0, 0, 0], ["Cu", "16e", 0.6256, 0.6256, 0.6256], ["Sb", "4c", 0.25, 0.25, 0.25]], "relaxed_in": "r²SCAN", "starting_structure": "a calculated one from the Alexandria database"}, "values": {"mean_charges_e": {"Pd": -0.26, "Cu": 0.0, "Sb": 0.26}, "mean_basin_volumes_Å3": {"Pd": 16.9, "Cu": 11.6, "Sb": 19.4}}, "ground_state": {"method": "r²SCAN", "program": "our DFT code", "energy_above_hull_meV_per_atom": 132, "magnetic_order": "none"}, "run_times": {"this_property": ["Our DFT code, r²SCAN single point with Bader charges (6 atoms, 10×10×10 k-mesh): 16 s on 4 vCPUs (Intel Xeon)."]}}